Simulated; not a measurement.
{"title": "the first reaction of H₂O₂ near the Si–Si back bond of (*Si)(*SiH)₂SiF, on Si(110), with one H on each top Si atom", "sort": "an etchant's first reaction at a bond", "process": "chemical etching, by neutral molecules or atoms in a vacuum, with no ions, light or solvent", "equation": "the surface + H₂O₂(g) → H₂O (near the surface, with no covalent bond to it) + O (on the site's own Si49 and its neighbour Si56), with the surface's Si49–Si56 parted", "notation": "A star marks an atom that is bound to the rest of the solid, a dot a dangling bond, and (g) one molecule or atom in the gas.", "surface": "Si(110), with one H on each top Si atom. On the reacting Si atom, F took the place of H.", "molecules": ["H₂O₂, hydrogen peroxide"], "method": {"slab": "The slab was cut from the bulk crystal, with 5 atomic layers and an H-capped back. The lowest layer and its H are held. For this record DFT relaxed all but the 24 held atoms of the slab's 84 (Si₆₀H₂₃F), in a periodic cell of 11.53 by 10.87 Å at 90° (1.25 nm²) that is 25 Å high. The cell's sides and the held atoms' places were set beforehand, with our DFT code, another plane-wave PAW code.", "dft": "Plane-wave PAW DFT in VASP 6.6.1, with a cutoff of 500 eV, a 2×2 mesh of k-points shifted from Γ by 0.5 and 0.5 of a step, Gaussian smearing of 0.01 eV and a dipole correction. Each gas is one molecule in a box, at the same cutoff. The PAW datasets are VASP's F_GW_new, H_GW, O_GW_new and Si, whose projectors are applied in real space on slabs. Structures were converged on r²SCAN+rVV10's own forces, to 0.03 eV/Å unless a doubt says otherwise, by our optimiser, in which a learned potential only chooses the next point. Each energy is then a single point from a fresh start, with its total moment held at a whole number. Where a closed shell on a slab had orbitals that polarise easily, or a narrow gap, a start with opposed moments was tried too, and a triplet if that won, if the gap was narrow or, in r²SCAN+rVV10, if one atom had filled and empty levels close together. A molecule with a small gap was tried at other total moments. Other methods began from r²SCAN+rVV10's moments, and on a slab kept an open shell's total. The lowest state is given, and that search can miss a lower one. The values in HSE06-D3(BJ), rev-vdW-DF2 and RPBE are such single points on r²SCAN+rVV10's structures, and not those methods' own minima or saddles. RPBE has no dispersion term, so can put a state that dispersion binds, as it does a large adsorbed molecule, far too high. Short launches in RPBE start each run, seed its spins, and print the charges of r²SCAN+rVV10's orbitals, which they then hold still. Their energies and forces, of which VASP can warn, aren't used. HSE06's exact exchange is on VASP's coarser grid (PRECFOCK = Fast), which by an estimate puts about 1% of such cases off by 0.02 to 0.05 eV, or over 10% of a small value.", "search": "Paths were searched with the potential PET-MAD (PET-MAD-S 1.6, learned from r²SCAN without spin), with D3(BJ) added. From 3 choices of reacting atoms it relaxed 112 poses with the bonds half made, tried to climb from 16 of them to saddles, and drove the bonds from 10 other starts, and found 19 paths, repeats included. The choices were of these sorts: end on; side on. 3 of the lowest paths were then tried in DFT. The record gives one that runs downhill from the gas if there is one, and otherwise the lowest, preferring those without side reactions. Each saddle has a negative curvature in DFT, and was followed down on both sides. A lower path, or another reaction altogether, may exist. Any barrier between the gas and the path's start wasn't searched for in DFT. Beside those counts, a second search from 35 new starts, with another learned potential, offered DFT no further path. Paths that begin after some other reaction were refused.", "clusters": "A value “on a cluster” is the slab's in HSE06-D3(BJ), plus the named method's less HSE06-D3(BJ)'s on H15FO2Si6, which is cut from each structure around the reacting atoms, with H on its 10 cut bonds. A gas is its own cluster. Those runs are PySCF's, all-electron and scalar-relativistic (X2C), with density fitting and no counterpoise correction. The functionals are in x2c-TZVPPall with added diffuse functions, and the VV10 and rVV10 terms are evaluated on densities that were converged without them. CCSD(T) is on restricted Hartree–Fock orbitals in x2c-TZVPPall, with a frozen core, and without the empty natural orbitals that MP2 and HSE06 hardly fill. MP2 adds those orbitals and the step to x2c-QZVPPall with diffuse functions, without extrapolating. Whatever the cluster leaves out, such as most of a molecule's binding by dispersion, stays the hybrid's. As a test of the cut, the change from r²SCAN+rVV10 to HSE06-D3(BJ) in the reaction energy differs by 0.00 eV between cluster and slab, or 0% of that value. In six steps of deposition, ωB97M-V's values on a cluster lay a mean 0.07 eV (6%) from its values on the whole slab in our DFT code, mostly binding more, and 0.19 eV (25%) for one adsorption.", "zero_point_terms": "They are harmonic, from the vibrations of 11 atoms at and around the reacting bonds, with all the others held. DFT's are from central differences of 0.03 Å, which soften the turning of an X–H, so that a free H₂'s or HF's reads up to about 200i cm⁻¹. "}, "known_errors": ["Where 17 saddles from the same search were set against experiments, mostly for small molecules on silicon and metals, r²SCAN+rVV10's energy from the gas was off by 0.38 eV on average (70% of their mean size), and too low in 16. Against seven measured activation energies of eliminations from silanes, halodisilanes and germanes in the gas, r²SCAN+rVV10 with zero-point terms was off by 0.18 eV on average (8%), and missed our mark on the changes between like reactions (0.28 eV off, or about 100% of their mean size). On those molecules ωB97M-V (7%) and CCSD(T) (5%) met our marks. The highest step of one atom's removal didn't predict the measured activation energies of eight whole etches of Si and SiO₂, and missed our mark. Three of those, all by halogens or their atoms, had a stage for which no path to a stable product was found, and the other five were off by 0.8 eV on average (about 80%). These checks, and any counts of repeated searches, are from calculations in our DFT code, another code. The quickest 26 of 28 steps that were searched afresh in both codes had the same sort of outcome, though in one a search found only a part of the path. Their r²SCAN+rVV10 barriers and other energies differed by a mean 0.018 eV (under 2%), and by at most 0.05 eV but for two reaction energies (0.13 and 0.28 eV), whose searches probably found different products. The other 2 weren't compared.", "In a random 44 steps with a whole barrier, a harder search from another seed moved that by a mean 0.04 eV (3%), and lowered no highest saddle by over 0.05 eV, but in two it found only a barrier 0.3 or 0.5 eV (5 or 48%) higher. Of eight with a partial or stray path, it lowered one by 1.05 eV (75% of those barriers' mean). Of 11 with no barrier, it gave a saddle in one. ", "Energies are electronic ones, extrapolated to no smearing, with no zero-point, thermal or entropy terms and no spin–orbit coupling. They hold for this slab and coverage, and the slab's size wasn't varied for this case.", "Only this bond was searched, so the etchant may react more easily at another. "], "doubts": ["Some of these results are doubtful; see the notes after them."], "reacting_bonds": {"mechanism_searched": "A search for the cleavage of just this bond found no path from the whole etchant and surface. So this one asked only for one O–O bond's parting beside it, and the equation tells what followed.", "how_the_search_began": "end on", "bonds_to_break": ["O85–O86"], "pairs_that_the_search_drew_together": ["Si49–O85"]}, "outcome": "One saddle was found on the path.", "values": [{"quantity": "barrier", "definition": "The energy of the saddle less that of the path's start.", "eV": {"r²SCAN+rVV10": 0.59, "CCSD(T) on a cluster": null, "HSE06-D3(BJ)": 1.03, "rev-vdW-DF2": 0.46, "RPBE": 0.63, "ωB97M-V on a cluster": null}, "agreement": "The slab's 3 methods with dispersion span 0.57 eV, or 97% of r²SCAN+rVV10's value.", "zero_point_term_to_add_eV": {"r²SCAN+rVV10": -0.05}}, {"quantity": "saddle's energy from the gas", "definition": "The energy of the saddle less that of the reactants apart. It's negative where the saddle lies below the gas's level.", "eV": {"r²SCAN+rVV10": 0.28, "CCSD(T) on a cluster": null, "HSE06-D3(BJ)": 0.8, "rev-vdW-DF2": 0.19, "RPBE": 0.72, "ωB97M-V on a cluster": null}, "agreement": "The slab's 3 methods with dispersion agree on the sign, and span 0.61 eV, or 218% of r²SCAN+rVV10's value. RPBE, without dispersion, has the same sign as r²SCAN+rVV10.", "zero_point_term_to_add_eV": {"r²SCAN+rVV10": 0.0}}, {"quantity": "reverse barrier", "definition": "The energy of the saddle less that of the path's end.", "eV": {"r²SCAN+rVV10": 5.41, "CCSD(T) on a cluster": null, "HSE06-D3(BJ)": 5.76, "rev-vdW-DF2": 4.94, "RPBE": 4.91, "ωB97M-V on a cluster": null}, "agreement": "The slab's 3 methods with dispersion span 0.82 eV, or 15% of r²SCAN+rVV10's value.", "zero_point_term_to_add_eV": {"r²SCAN+rVV10": -0.05}}, {"quantity": "largest rise", "definition": "Each method's own largest rise from one state to a later one, between the reactants and the products, among the states that it calculated. In r²SCAN+rVV10 it's from the path's start to the saddle.", "eV": {"r²SCAN+rVV10": 0.59, "CCSD(T) on a cluster": null, "HSE06-D3(BJ)": 1.03, "rev-vdW-DF2": 0.46, "RPBE": 0.72, "ωB97M-V on a cluster": null}, "agreement": "The slab's 3 methods with dispersion span 0.57 eV, or 97% of r²SCAN+rVV10's value.", "zero_point_term_to_add_eV": {"r²SCAN+rVV10": -0.05}}, {"quantity": "adsorption energy", "definition": "The energy of the path's start less that of the reactants apart. It's negative where the gas binds, before it reacts. Only places near the reacting sites were searched.", "eV": {"r²SCAN+rVV10": -0.31, "CCSD(T) on a cluster": -0.25, "HSE06-D3(BJ)": -0.23, "rev-vdW-DF2": -0.26, "RPBE": 0.08, "ωB97M-V on a cluster": -0.27}, "agreement": "The slab's 3 methods with dispersion agree on the sign, and span 0.08 eV, or 26% of r²SCAN+rVV10's value. RPBE, without dispersion, has the opposite sign to r²SCAN+rVV10.", "zero_point_term_to_add_eV": {"r²SCAN+rVV10": 0.04}}, {"quantity": "reaction energy", "definition": "The energy of the path's end less that of the reactants apart. It's negative where the step releases energy. The product is the minimum in which this path ends, and may not be the lowest.", "eV": {"r²SCAN+rVV10": -5.13, "CCSD(T) on a cluster": -5.26, "HSE06-D3(BJ)": -4.96, "rev-vdW-DF2": -4.75, "RPBE": -4.19, "ωB97M-V on a cluster": -5.25}, "agreement": "The slab's 3 methods with dispersion agree on the sign, and span 0.38 eV, or 7% of r²SCAN+rVV10's value. RPBE, without dispersion, has the same sign as r²SCAN+rVV10.", "zero_point_term_to_add_eV": {"r²SCAN+rVV10": 0.05}}], "rate_constants": {"about": "log₁₀ of rates in s⁻¹ over one saddle at one site, by harmonic transition-state theory. Each takes its method's energies, and r²SCAN+rVV10's quantum vibrations of the atoms that the zero-point terms cover, with those under 50 cm⁻¹ raised to that. The spread is that of the methods with dispersion. It isn't the whole error, since tunnelling, other paths, anharmonic motion and the other atoms' entropy are left out. None is given where a barrier is too low for the theory, or from a molecule that the method binds by under 3kT. They haven't been checked against measurements, and aren't rates of growth or etching.", "tables": [{"of": "From the gas over the saddle. It's for a free site and an ideal gas at 1 Torr, and holds while adsorbed molecules mostly desorb again. None is given where they would mostly fill the site.", "rates": [{"celsius": 25, "log10_per_second": {"r²SCAN+rVV10": -3.0, "HSE06-D3(BJ)": -11.6, "rev-vdW-DF2": -1.4, "RPBE": -10.3}, "spread_in_decades": 10.2}, {"celsius": 250, "log10_per_second": {"r²SCAN+rVV10": -0.7, "HSE06-D3(BJ)": -5.7, "rev-vdW-DF2": 0.2, "RPBE": -4.9}, "spread_in_decades": 5.9}, {"celsius": 600, "log10_per_second": {"r²SCAN+rVV10": 0.7, "HSE06-D3(BJ)": -2.3, "rev-vdW-DF2": 1.2, "RPBE": -1.8}, "spread_in_decades": 3.5}]}, {"of": "From the path's start over the saddle. The molecule can desorb instead, so this doesn't rank gases by how readily they react.", "rates": [{"celsius": 25, "log10_per_second": {"r²SCAN+rVV10": 2.7, "HSE06-D3(BJ)": -4.7, "rev-vdW-DF2": 5.1, "RPBE": null}, "spread_in_decades": 9.8}, {"celsius": 250, "log10_per_second": {"r²SCAN+rVV10": 6.7, "HSE06-D3(BJ)": 2.5, "rev-vdW-DF2": 8.0, "RPBE": null}, "spread_in_decades": 5.5}, {"celsius": 600, "log10_per_second": {"r²SCAN+rVV10": 8.9, "HSE06-D3(BJ)": null, "rev-vdW-DF2": null, "RPBE": null}}]}, {"of": "Backwards from the path's end over the saddle.", "rates": [{"celsius": 25, "log10_per_second": {"r²SCAN+rVV10": -78.4, "HSE06-D3(BJ)": -84.3, "rev-vdW-DF2": -70.4, "RPBE": -69.9}, "spread_in_decades": 13.9}, {"celsius": 250, "log10_per_second": {"r²SCAN+rVV10": -39.4, "HSE06-D3(BJ)": -42.8, "rev-vdW-DF2": -34.9, "RPBE": -34.6}, "spread_in_decades": 7.9}, {"celsius": 600, "log10_per_second": {"r²SCAN+rVV10": -18.7, "HSE06-D3(BJ)": -20.7, "rev-vdW-DF2": -16.0, "RPBE": -15.8}, "spread_in_decades": 4.7}]}]}, "notes": ["CCSD(T) on a cluster gave no energy for the saddle. A closed shell or a doublet on the cluster can't stand for the slab's spin.", "ωB97M-V on a cluster gave no energy for the saddle. A closed shell or a doublet on the cluster can't stand for the slab's spin."], "states": {"about": "All of these are r²SCAN+rVV10's, unless a key names another method. An atom's number is its place in the cell, and a bonded neighbour is any atom within about 1.3 times the sum of the covalent radii, which at a saddle can be a mere contact. Energies count from the surface before the step, with any arriving gas far away. An imaginary wavenumber is from DFT's curvature along a direction that the optimiser's model gave, so its size is roughly a lower limit. Stiff vibrations are the harmonic ones above 1300 cm⁻¹, of the atoms around the reacting bonds alone. A slab's gap and edges are those of the whole thin slab at its k-points, surface states and underside included, so they aren't the material's own. Those points omit Γ, so they can overstate even the slab's gap, and serve only to compare states. Where a molecule has no bound empty level, its LUMO is a state of its box. The dipole is the whole cell's, and is positive where its positive end is on top. Bader's charges are left out where their basins were doubtful, and on a slab with covalent bonds between like atoms, where their signs can mislead. Hirshfeld's are on another scale, and are usually several times smaller. ", "in_order": [{"state": "the surface before the step", "is": "a minimum", "stiff_vibrations_per_cm": [2146, 2149], "bonded_neighbours_Å": {"Si49": "F84 1.62, Si58 2.34, Si56 2.35, Si46 2.35"}, "hirshfeld_charges_e": {"Si49": 0.18}, "gap_eV": {"r²SCAN+rVV10": 2.08, "HSE06-D3(BJ)": 2.51}, "band_edges_from_the_vacuum_eV": {"r²SCAN+rVV10": {"highest_filled": -5.45, "lowest_empty": -3.37}, "HSE06-D3(BJ)": {"highest_filled": -5.7, "lowest_empty": -3.18}}, "dipole_e_Å": -0.1}, {"state": "the arriving gas", "is": "a molecule of H₂O₂", "lengths_Å": {"O85–O86": 1.45}, "stiff_vibrations_per_cm": [1326, 1430, 3721, 3733], "bonded_neighbours_Å": {"O85": "H87 0.97, O86 1.45", "O86": "H88 0.97, O85 1.45"}, "hirshfeld_charges_e": {"O85": -0.16, "O86": -0.16}, "homo_lumo_gap_eV": {"r²SCAN+rVV10": 5.91, "HSE06-D3(BJ)": 7.35}}, {"state": "the path's start", "is": "a minimum", "energy_eV": -0.31, "lengths_Å": {"O85–O86": 1.46, "Si49–O85": 3.23}, "stiff_vibrations_per_cm": [1307, 1472, 2136, 2162, 3664, 3676], "bonded_neighbours_Å": {"Si49": "F84 1.64, Si56 2.34, Si58 2.35, Si46 2.36", "O85": "H87 0.97, O86 1.46", "O86": "H88 0.97, O85 1.46"}, "hirshfeld_charges_e": {"Si49": 0.17, "O85": -0.14, "O86": -0.15}, "gap_eV": {"r²SCAN+rVV10": 2.08, "HSE06-D3(BJ)": 2.51}, "dipole_e_Å": -0.35}, {"state": "the saddle", "is": "a saddle", "energy_eV": 0.28, "lengths_Å": {"O85–O86": 1.75, "Si49–O85": 1.87}, "imaginary_wavenumber_per_cm": 500, "stiff_vibrations_per_cm": [2120, 2130, 3716, 3732], "bonded_neighbours_Å": {"Si49": "F84 1.64, O85 1.87, Si58 2.35, Si46 2.45, Si56 2.47", "O85": "H87 0.97, Si49 1.87", "O86": "H88 0.97"}, "hirshfeld_charges_e": {"Si49": 0.2, "O85": -0.1, "O86": -0.21}, "gap_eV": {"r²SCAN+rVV10": 1.0, "HSE06-D3(BJ)": 1.19}, "dipole_e_Å": -0.16}, {"state": "the path's end", "is": "a minimum", "energy_eV": -5.13, "lengths_Å": {"O85–O86": 3.03, "Si49–O85": 1.63}, "stiff_vibrations_per_cm": [1646, 2183, 2184, 3747, 3851], "bonded_neighbours_Å": {"Si49": "F84 1.61, O85 1.63, Si58 2.31, Si46 2.37", "O85": "Si49 1.63, Si56 1.65", "O86": "H88 0.96, H87 0.96"}, "hirshfeld_charges_e": {"Si49": 0.31, "O85": -0.29, "O86": -0.3}, "gap_eV": {"r²SCAN+rVV10": 2.04, "HSE06-D3(BJ)": 2.48}, "dipole_e_Å": -0.3, "other_bonds_since_the_reactants": "Si56–O85 and O86–H87 formed, and Si49–Si56 and O85–H87 parted"}]}, "structures": {"about": "Positions in Å of the reacting groups and the atoms that hold them, with the vacuum along +z. The minima and saddles are r²SCAN+rVV10's. The slab is periodic in its plane, so two bonded atoms may be printed a cell apart.", "the path's start": "Si46 5.77 2.73 12.95; Si49 5.76 4.12 14.85; Si56 3.83 5.44 14.88; Si58 7.70 5.44 14.87; F84 5.78 3.08 16.12; O85 5.72 5.48 17.79; O86 6.84 4.64 18.21; H87 6.21 6.23 17.42; H88 6.61 3.83 17.72", "the saddle": "Si46 5.73 2.81 13.02; Si49 5.82 4.10 15.10; Si56 3.77 5.45 14.86; Si58 7.74 5.44 14.88; F84 5.98 2.68 15.90; O85 5.35 4.75 16.79; O86 6.37 4.43 18.16; H87 5.47 5.71 16.88; H88 6.27 3.47 18.07", "the path's end": "Si46 5.76 2.73 12.98; Si49 6.07 3.96 14.98; Si56 3.53 5.61 15.00; Si58 7.81 5.48 14.87; F84 6.38 2.83 16.09; O85 4.81 4.78 15.62; O86 6.42 4.99 18.17; H87 5.62 5.04 17.63; H88 6.58 4.04 18.26"}, "notes_on_the_results": {"doubts": ["By the path's end, Si49–Si56 and O85–H87 parted too. The search didn't ask for that, and the energies include it.", "The single point of the saddle has a force of 0.13 eV/Å, where the run that made its structure had 0.02."]}, "run_times": ["search for the step's paths with the learned potential PET-MAD and D3(BJ), 2 runs (88 atoms): 2,205 to 3,302 s each on 16 vCPUs (AMD EPYC).", "starts for a second search with the learned potential PET-MAD and D3(BJ), 2 runs (88 atoms): 283 to 395 s each on 8 vCPUs (AMD EPYC).", "searches for saddles and their ends with a learned potential, and not DFT, 2 runs (88 atoms): 90 to 302 s each on one shared H100.", "search for the lowest product with the learned potential PET-MAD and D3(BJ) (88 atoms): 490 s on 16 vCPUs (AMD EPYC).", "single points of a molecule or a capped cluster in HSE06-D3(BJ), ωB97M-V, r²SCAN+rVV10, in a triple-zeta basis, in PySCF, 4 runs (4 to 24 atoms): 19 to 225 s each on 8 vCPUs (AMD EPYC, Intel Xeon).", "CCSD(T) of a molecule or a capped cluster in a triple-zeta basis, with MP2 in a quadruple-zeta one, in PySCF, 3 runs (20 to 24 atoms): 316 to 1,554 s each on 16 vCPUs (AMD EPYC, Intel Xeon).", "CCSD(T) of a molecule or a capped cluster in a triple-zeta basis, with MP2 in a quadruple-zeta one, in PySCF (4 atoms): 10 s on 8 vCPUs (AMD EPYC).", "search for open lines to the bond with the learned potential PET-MAD and D3(BJ) (88 atoms): 602 s on 16 vCPUs (AMD EPYC).", "search for an intact product with the learned potential PET-MAD and D3(BJ) (88 atoms): 314 s on 16 vCPUs (Intel Xeon)."]}